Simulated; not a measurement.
{"formula": "ScHfNb", "space_group": "P4/nmm", "property": "relaxed structure and formation energy", "method": {"name": "r²SCAN", "program": "dft", "known_error": "On alloys and other crystals with few anions or none in our tests, it missed measured formation enthalpies by 0.05 eV per atom and volumes by 1.5% on average. Its competing phases and elements may have used any of our builds. Put on one zero, their energies agreed within 0.13 meV per atom in nine of ten, but about one magnetic run in fifty ended in another state."}, "notes": ["A learned potential took the relaxation's first steps, and DFT finished it. No distortion of lower symmetry was looked for, except any that an order of spins or orbitals brings, so the crystal may be unstable against one.", "The values with spin–orbit coupling rest on a further run, with no atom moved and the spins started along c. All the others leave it out.", "The hull is built from a list of measured and predicted phases of these elements, in the same method. Most of those were relaxed by a learned potential and then loosely by DFT, which in a few left the potential's cell as it was.", "In our tests the cohesive energies of 22 transition metals missed by 0.4 eV per atom on average, and a compound carries its elements' errors in proportion.", "The states at the Fermi level are averaged over about 0.1 eV.", "Our list of phases has no other structure of this formula, so none was compared.", "r²SCAN can give a metal moments that are too large, or that the real one lacks, and can choose the wrong order."], "caution": "Some of these results are doubtful; see the notes after them.", "structure": {"origin_choice": 2, "cell": {"a": 3.376, "c": 11.418}, "sites": [["Sc", "2c", 0.25, 0.25, 0.0951], ["Hf", "2c", 0.25, 0.25, 0.7181], ["Nb", "2c", 0.25, 0.25, 0.4355]], "relaxed_in": "r²SCAN", "before_relaxation": {"source": "a calculated one from the Alexandria database", "space_group": "P4/nmm", "origin_choice": 2, "cell": {"a": 3.354, "c": 11.562}, "sites": [["Sc", "2c", 0.25, 0.25, 0.0989], ["Hf", "2c", 0.25, 0.25, 0.7193], ["Nb", "2c", 0.25, 0.25, 0.4355]]}}, "values": {"formation_energy_eV_per_atom": 0.072, "energy_above_hull_meV_per_atom": 75, "cohesive_energy_eV_per_atom": 5.54, "band_gap_eV": 0.0, "states_at_fermi_level_per_eV_per_atom": 0.97, "unenhanced_sommerfeld_coefficient_mJ_per_K2_per_mol_of_atoms": 2.27, "density_g_per_cm3": 8.07, "volume_Å3_per_atom": 21.69, "magnetic_order": "ferromagnetic", "kind_of_order_is_decided_in_this_method": false, "net_moment_μB_per_formula_unit": 0.21, "formation_energy_with_spin_orbit_eV_per_atom": 0.068, "band_gap_with_spin_orbit_eV": 0.0, "states_at_fermi_level_with_spin_orbit_per_eV_per_atom": 0.94, "dimensions_of_bonding": 3, "is_polar": false, "nearest_neighbours_Å": {"Nb–Nb": 2.81, "Hf–Nb": 2.96, "Sc–Hf": 3.2}, "neighbours": {"Sc": "4 Hf at 3.20 Å and 8 Sc (4 at 3.23 and 4 at 3.38 Å) [cuboctahedron]", "Hf": "5 Nb (4 at 2.96 and 1 at 3.23 Å), 4 Sc at 3.20 Å and 4 Hf at 3.38 Å", "Nb": "8 Nb (4 at 2.81 and 4 at 3.38 Å) and 5 Hf (4 at 2.96 and 1 at 3.23 Å)"}, "shortest_distances_of_other_pairs_Å": {"Sc–Nb": 3.89}, "lowest_mixture_of_other_formulas": [{"formula": "ScHf5", "space_group": "P-62m", "share_of_atoms": 0.4, "formation_energy_eV_per_atom": -0.006, "structure_is_from": "the Materials Project"}, {"formula": "Nb", "share_of_atoms": 0.333}, {"formula": "Sc", "share_of_atoms": 0.267}], "energy_above_that_mixture_meV_per_atom": 75}, "notes_on_the_results": {"notes": ["The formation energy is relative to hcp Sc (ferromagnetic in r²SCAN, unlike the real metal; the moments lower that metal by about 40 meV per Sc atom), hcp Hf and bcc Nb.", "The magnetic order is undecided, since the lowest states are too close to rank with confidence."]}, "run_times": {"relaxation_and_ground_state": ["The learned potential PET-MAD, first guess at the structure, which DFT may not use (6 atoms): 14 s on 4 vCPUs (AMD EPYC).", "r²SCAN single point, 12 runs: from 7 s (6 atoms, 256 k-points, light settings) to 94 s (12 atoms, 128 k-points, spin-polarised, light settings) on 4 vCPUs (AMD EPYC), summing to 6.6 min.", "r²SCAN single point, 3 runs (spin-polarised): from 18 s (12 atoms, 128 k-points, light settings) to 2.4 min (24 atoms, 72 k-points, light settings) on 16 vCPUs (AMD EPYC), summing to 3.2 min.", "r²SCAN relaxation, 5 runs (6 atoms, spin-polarised): from 17 s (288 k-points, 6 steps) to 34 s (288 k-points, 11 steps) on 16 vCPUs (AMD EPYC), summing to 2.2 min.", "r²SCAN single point with band energies (6 atoms, 968 k-points, bands at 164 k-points, spin-polarised): 19 s on 16 vCPUs (AMD EPYC).", "r²SCAN single point with density of states (6 atoms, 144 k-points, 1,152-point k-mesh for the density of states, spin-polarised): 24 s on 4 vCPUs (AMD EPYC).", "r²SCAN+SOC single point with density of states (6 atoms, 144 k-points, 1,152-point k-mesh for the density of states): 26 s on 16 vCPUs (AMD EPYC).", "Together these used 2.1 vCPU-hours."]}}